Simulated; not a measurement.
{"formula": "La6PN4", "space_group": "Cmcm", "property": "plasma frequency and Fermi velocity", "method": {"name": "r²SCAN", "program": "The DFT code and BoltzTraP2 26.3.1", "known_error": "In our tests on 28 metals, its plasma frequencies missed the measured ones by 13% in the median and were mostly too high, most of all in the magnets Fe and FeSn, at 1.7 and 2.6 times the measured."}, "notes": ["BoltzTraP2 interpolated the bands from 1395 irreducible k-points. The sums over the Fermi surface are at 300 K, without spin–orbit coupling, averaged over magnetic domains. The plasma frequency is Drude's, unscreened. All electrons are taken to have one mean free path λ, which isn't calculated. Correlations that make electrons heavier are left out.", "These are the figures of the magnetic order that is given, and can change much with that order."], "values": {"plasma_frequency_eV": 2.33, "rms_fermi_velocity_1e5_m_per_s": 3.95, "resistivity_times_mean_free_path_1e-16_ohm_m2": 37.6, "lowest_plasma_frequency_eV": 0.84, "highest_plasma_frequency_eV": 3.12, "resistivity_times_mean_free_path_along_best_axis_1e-16_ohm_m2": 21.0, "resistivity_times_mean_free_path_along_worst_axis_1e-16_ohm_m2": 232}, "structure": {"cell": {"a": 3.861, "b": 12.45, "c": 19.363}, "sites": [["La", "4a", 0, 0, 0], ["La", "4c", 0, 0.1529, 0.25], ["La", "8f", 0, 0.2783, 0.5784], ["La", "8f", 0, 0.454, 0.1517], ["P", "4c", 0, 0.8345, 0.25], ["N", "8f", 0, 0.0827, 0.1253], ["N", "8f", 0, 0.3587, 0.0397]], "relaxed_in": "r²SCAN", "starting_structure": "a calculated one from the Alexandria database"}, "ground_state": {"method": "r²SCAN", "program": "dft", "energy_above_hull_meV_per_atom": 8, "magnetic_order": "antiferromagnetic"}, "notes_on_the_results": {"notes": ["The plasma frequency is 3.12 eV along b, 2.42 along a and 0.84 along c, with a root mean square of 2.33. On their own k-mesh, these sums have 0.28 states per eV and atom at the Fermi level.", "The resistivity times λ is 21.0 × 10⁻¹⁶ Ω m² along b, 35.8 along a and 232 along c, with a harmonic mean of 37.6.", "The remaining notes are on the crystal's structure and ground state.", "Each spin is spread over several atoms or lies between them. The spin density's absolute value adds up to 0.70 μB per formula unit, and the moments within atomic spheres, without their signs, to 0.08. The state that counts as parallel spins has a net moment of 0.76 μB per formula unit. DFT often gives a metal weak moments that the real one lacks, so this one's may not be real."]}, "run_times": {"this_property": ["r²SCAN single point with band energies, 18 runs (44 atoms, 162 k-points, spin-polarised): from 7.0 min (bands at 33 k-points) to 26 min (bands at 160 k-points) on 16 vCPUs (Intel Xeon), summing to 3.8 h.", "BoltzTraP2, band interpolation and Boltzmann transport, 5 runs (44 atoms, 28 bands): from 3 s (83 irreducible k-points) to 24 s (1,395 irreducible k-points) on 16 vCPUs, summing to 42 s.", "Together these used 61 vCPU-hours."]}}